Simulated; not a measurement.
{"formula": "V2O5", "space_group": "C2/c", "property": "vacancy", "of": {"defect": "O vacancy", "site": ["O", "8f", 0.1094, 0.4378, 0.9822], "charge": 0}, "method": {"name": "r²SCAN supercell, relaxed in a fixed cell", "program": "dft", "known_error": "In 25 pure metals the vacancy's energy was 0.3 eV from the measured one on average and up to 1.1 eV off, and O's in twelve oxides 0.8 eV and up to 1.9; no alloy or metallic compound was checked, and of magnetic compounds only two oxides, whose O vacancies were 0.3 and 0.9 eV too high."}, "notes": ["Those differ slightly, which adds to the error of any difference between the runs, and can by itself fail a check.", "It is in a supercell of 112 atoms that repeats every 10.7 Å.", "In the compound the chemical potential of O is at most its element's, and wherever it is lower, the vacancy costs less by as much.", "This functional tends to spread electrons that may really be localised, with a distortion and a deep level, and no starting structure was made to localise one.", "Only the neutral defect was calculated, though in a crystal with a gap a charged one may cost less.", "An element's sites are numbered in the order in which the structure lists them.", "The remaining notes are on the crystal's structure and ground state.", "A real form can lie above another if it is made at high pressure or temperature. DFT can also misrank two forms, as r²SCAN puts rutile above anatase, and hcp Co above bcc.", "The gap in r²SCAN is typically 20 to 30% too narrow, by our tests."], "caution": "The crystal's structure or ground state is in some doubt; see the notes after the results.", "structure": {"cell": {"a": 11.847, "b": 4.647, "c": 5.344, "beta": 103.82}, "sites": [["V", "8f", 0.1413, 0.239, 0.2401], ["O", "4e", 0, 0.1146, 0.25], ["O", "8f", 0.1094, 0.4378, 0.9822], ["O", "8f", 0.2039, 0.0679, 0.6327]], "relaxed_in": "r²SCAN", "starting_structure": "a calculated one from the Materials Project"}, "values": {"formation_energy_with_its_atom_put_in_its_element_eV": 2.18, "the_same_with_no_atom_moved_eV": 3.76, "element_as": "O₂ molecules", "change_of_net_moment_muB": null}, "ground_state": {"method": "r²SCAN", "program": "dft", "energy_above_hull_meV_per_atom": 49, "magnetic_order": "none"}, "notes_on_the_results": {"notes": ["Of the sites that DFT relaxed, the cheapest is O2.", "Relaxing moves the nearest atom, V, by 0.51 Å outwards. The only distance that shortens by 0.4 Å or more, to under 3.6 Å, is O–V, from 2.20 to 1.71 Å.", "It has a moment of 1.54 μB. This cell's electrons don't divide between the spins in whole numbers, as a lone defect's would, so its moment is unsure. The largest moment of a single atom, 0.5 μB, is on 1 V at 5.1 Å from the empty site. No start put an electron on a chosen atom, so other placements may be lower. The crystal's gap in r²SCAN is 1.64 eV, and the vacancy leaves 2.0 electrons in the conduction band or near it. Electrons or holes crowd the band of so small a cell, and an estimate of that, 0.05 eV, has been taken off the energy. Even so, the vacancy's energy can lie 0.5 eV from a lone one's.", "A learned potential (PET-OMat) gave DFT its first guesses. It also pushed the atoms around this vacancy to look for other minima, and the lowest that it reached in that way led DFT to the same energy as another starting structure. From the undistorted crystal, DFT reached the same energy. Also relaxed: O3, 0.56 eV higher (its largest move is V's 0.61 Å, its shortest new contact is O–V at 1.64 Å and its highest filled level lies about 1.4 eV above the valence band); O1, 0.58 eV higher (its largest move is V's 0.42 Å and its highest filled level lies about 1.5 eV above the valence band).", "The remaining notes are on the crystal's structure and ground state.", "The crystal lies 49 meV per atom above another structure of this formula, one from our own calculations in space group P4/n.", "Another structure of this formula, a measured one (COD 2020756) in space group Pmmn, lies 37 meV per atom below the crystal."]}, "run_times": {"this_property": ["The learned potential PET-OMat, relaxations of a supercell with a vacancy (111 atoms, 3 defect positions): 5.3 min on 16 vCPUs (AMD EPYC).", "r²SCAN relaxation in a fixed cell, 15 runs (6 k-points): from 49 s (111 atoms, 7 steps) to 4.2 min (111 atoms, spin-polarised, 15 steps) on 16 vCPUs (AMD EPYC), summing to 29 min.", "r²SCAN single point, 24 runs (111 atoms, spin-polarised): from 49 s (6 k-points) to 2.7 min (18 k-points) on 16 vCPUs (AMD EPYC), summing to 27 min.", "r²SCAN single point, 2 runs (14 atoms): 7 s (48 k-points) and 9 s (144 k-points) on 4 vCPUs (AMD EPYC).", "r²SCAN single point, 2 runs (111 atoms, 6 k-points, spin-polarised): 2.9 to 4.2 min each on 16 vCPUs (AMD EPYC).", "Together these used 18 vCPU-hours.", "Its runs, timed or not, include those on the perfect crystal, but not any shared ones behind its element's energy."]}}